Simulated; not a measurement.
{"formula": "Bi2Si3O9", "space_group": "P6_3/m", "property": "quasiparticle band gap", "method": {"name": "G₀W₀ from r²SCAN, without phonons or spin–orbit coupling, but for the values that name the coupling", "program": "dft", "known_error": "In our tests on nine simple compounds of Tl, Pb or Bi, G₀W₀ from r²SCAN was 0.3 eV too wide on average with spin–orbit coupling."}, "notes": ["Those differ slightly, which adds to the error of any difference between the runs, and can by itself fail a check.", "For the gap with spin–orbit coupling, each band edge is moved as the coupling moves it in r²SCAN.", "Excitons absorb light below this gap: by some tens of meV in a covalent semiconductor, by up to several tenths of an eV in an oxide, and by 1 to 4 eV where molecular ions or separate groups, such as NO₂⁻ or VO₄³⁻, hold them.", "The DFT code gives the quasiparticle levels, and our own scripts extrapolate them in plane waves and k-points and interpolate them onto a denser mesh of k-points."], "structure": {"cell": {"a": 6.844, "c": 9.51}, "sites": [["Bi", "4f", "1/3", "2/3", 0.0252], ["Si", "6h", 0.2793, 0.0653, 0.25], ["O", "6h", 0.0565, 0.8102, 0.25], ["O", "12i", 0.0787, 0.6632, 0.6086]], "relaxed_in": "r²SCAN", "starting_structure": "a calculated one from the Materials Project"}, "values": {"band_gap_eV": 6.15, "gap_type": "direct", "valence_top_at": "Γ", "conduction_bottom_at": "Γ", "least_direct_gap_eV": 6.15, "numerical_error_eV": 0.08, "quasiparticle_weight_at_valence_top": 0.79, "quasiparticle_weight_at_conduction_bottom": 0.84, "gap_between_the_same_states_in_r²SCAN_eV": 4.3, "gap_between_the_same_states_with_bare_exchange_eV": 12.4, "band_gap_with_spin_orbit_eV": 5.83, "least_direct_gap_with_spin_orbit_eV": 5.83}, "ground_state": {"method": "r²SCAN", "program": "dft", "energy_above_hull_meV_per_atom": 3, "band_gap_eV": 4.3, "band_gap_with_spin_orbit_eV": 3.99, "magnetic_order": "none"}, "notes_on_the_results": {"notes": ["On 18 k-points, with the screening and the empty bands cut off at 100 eV, G₀W₀'s gap is an unconverged 5.71 eV. Extrapolating the mesh, from 8 and 18 points, changes that by 0.00 eV. Extrapolating the basis, by runs with harder PAW files and cutoffs of up to 260 eV on a coarser mesh, and by a remainder that is fitted to higher cutoffs in small cells, changes it by +0.44 eV. The numerical error is about ±0.08 eV, mostly from the basis."]}, "run_times": {"this_property": ["G₀W₀@r²SCAN quasiparticle energies with their ground state, 2 runs (28 atoms, 972 bands, 100 eV screening cutoff): 16 s (4 k-points) and 40 s (2×2×2 k-mesh) on 4 vCPUs (AMD EPYC).", "G₀W₀@r²SCAN quasiparticle energies with their ground state (28 atoms, 18 k-points, 972 bands, 100 eV screening cutoff): 29 s on 16 vCPUs (AMD EPYC).", "G₀W₀@r²SCAN quasiparticle energies with their ground state (28 atoms, 4 k-points, 1,054 bands, 105 eV screening cutoff): 9.7 min on 4 vCPUs (AMD EPYC).", "G₀W₀@r²SCAN quasiparticle energies with their ground state (28 atoms, 4 k-points, 1,968 bands, 165 eV screening cutoff): 8.8 min on 16 vCPUs (AMD EPYC).", "G₀W₀@r²SCAN quasiparticle energies with their ground state (28 atoms, 4 k-points, 3,784 bands, 260 eV screening cutoff): 19 min on 60 vCPUs (Intel Xeon).", "r²SCAN single point with band energies (28 atoms, 48 k-points, bands at 4 k-points): 13 s on 4 vCPUs (AMD EPYC).", "r²SCAN+SOC single point with band energies (28 atoms, 48 k-points, with a search for the band edges over many further k-points): 22 s on 16 vCPUs (AMD EPYC).", "Together these used 22 vCPU-hours."]}}